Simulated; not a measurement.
{"formula": "K3EuSb2O6", "space_group": "P-3m1", "property": "magnetic ground state among collinear orders", "method": {"name": "r²SCAN", "program": "dft", "known_error": "On compounds whose moments are Eu's in our tests, it told rightly whether a magnet has a net moment or is an antiferromagnet in 40 of 65, gave a net moment to 25 of the 51 antiferromagnets, and gave moments to all 6 that have no magnetic order. Its competing phases and elements may have used any of our builds. Put on one zero, their energies agreed within 0.13 meV per atom in nine of ten, but about one magnetic run in fifty ended in another state."}, "notes": ["The moments are spins alone, and a site's is that within a sphere whose radius is about 0.4 of its atom's shortest bond.", "The values with spin–orbit coupling rest on a further run, with no atom moved and the spins started along c. All the others leave it out.", "r²SCAN puts Eu's filled 4f levels too high, which narrows the gap of a compound of divalent Eu or closes it, and its volume can be 5% too small. It also binds trivalent Eu too weakly, by about 0.6 eV for each Eu atom beyond its usual error, in our test against measurement.", "Beside the open 4f shell of trivalent Ce, Eu or Yb, the gap in r²SCAN usually opens at the 4f levels, and was 4 to 8 times too narrow in our tests on five oxides."], "caution": "Some of these results are doubtful; see the notes after them.", "values": {"magnetic_order": "ferromagnetic", "kind_of_order_is_decided_in_this_method": false, "net_moment_μB_per_formula_unit": 6.0, "magnetisation_T": 0.3, "site_moments_μB": {"Eu": 5.96}, "with_spin_orbit": {"sizes_of_spin_moments_μB": {"Eu": 5.93}, "net_spin_moment_μB_per_formula_unit": 5.98}, "without_it_on_the_same_k_points": {"sizes_of_spin_moments_μB": {"Eu": 5.96}, "net_spin_moment_μB_per_formula_unit": 6.0}, "list_of_orders": [{"order": "parallel spins", "energy_meV_per_magnetic_atom": 0}, {"order": "spins opposed in none of the Eu–Eu pairs at 6.12 Å and all at 7.11 Å", "energy_meV_per_magnetic_atom": 0.1}, {"order": "spins opposed in 2/3 of the Eu–Eu pairs at 6.12 Å and all at 7.11 Å", "energy_meV_per_magnetic_atom": 0.2}, {"order": "spins opposed in 2/3 of the Eu–Eu pairs at 6.12 Å and none at 7.11 Å", "energy_meV_per_magnetic_atom": 0.3}]}, "structure": {"cell": {"a": 6.125, "c": 7.106}, "sites": [["K", "1a", 0, 0, 0], ["K", "2d", "1/3", "2/3", 0.3566], ["Eu", "1b", 0, 0, 0.5], ["Sb", "2d", "1/3", "2/3", 0.8267], ["O", "6i", 0.1745, 0.8255, 0.694]], "relaxed_in": "r²SCAN", "starting_structure": "a guess, made by putting other elements into another crystal's structure, and relaxing or resizing it with learned potentials"}, "ground_state": {"method": "r²SCAN", "program": "dft", "energy_above_hull_meV_per_atom": 0}, "notes_on_the_results": {"notes": ["By their coarse meshes of k-points, the list's energies can be several meV off.", "The lowest orders that were compared lie within 1 meV per magnetic atom of each other, so in this method the crystal would order only below about 10 K, if at all, unless other pairs of spins couple more strongly.", "Its Eu has a moment of about 6 μB, which marks it as trivalent, or nearly so. The real trivalent ion has no moment in its ground state, since its orbital moment, which is left out here, cancels its spin. r²SCAN also puts its one empty majority-spin 4f level at or just above the Fermi level, which closes any real gap or makes it far too narrow.", "The magnetic order is undecided, since the lowest states are too close to rank with confidence. One of them has opposed spins and no net moment, and the values are for another.", "This is the lowest state found from four collinear starts. The list's distances and energies, per Eu, are from rougher runs with fewer k-points, on the structure relaxed from parallel spins. With the full k-points, and relaxed only where that promised a gain, the best other state lies 0.1 meV per Eu higher. The gap depends on the order: in r²SCAN and on the same k-points, another state, with opposed spins and no net moment, has a gap that is 0.07 eV wider."]}}